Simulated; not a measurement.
{"formula": "BaAl2O(BO3)2", "space_group": "R32", "property": "point defect", "of": {"defect": "interstitial H"}, "method": {"name": "r²SCAN supercell at one k-point, searched from several starting structures in PBEsol, relaxed in VASP, given its energies by single points in our DFT code, corrected for its size, and set against HSE06's band edges", "program": "VASP 6.6.1 for the supercells' structures, with our DFT code for their energies, our DFT code for the band edges and the permittivity, and pydefect 0.10.1 for the correction", "known_error": "Hydrogen's levels were 0.07 eV from measured ones on average in eight semiconductors, though in wide gaps it came out deep where a shallow state is also seen; formation energies were 0.5 eV off for Schottky and Frenkel pairs, nearly all in halides, and a like calculation of neutral oxygen vacancies was 0.8 eV off. All those tests but the oxygen vacancies' had VASP's energies for the supercells, and not our DFT code's. The cells weren't relaxed again in our DFT code, which would usually change the energies only slightly."}, "notes": ["Charges from +1 to −1 were calculated, in a supercell of 48 atoms whose images lie 10.0 Å apart. There, at one mean-value k-point, away from Γ, VASP relaxed eleven defect structures with PBEsol, and then, with r²SCAN, the best at each charge that the defect held. A relaxation stops, often at its first step in the second functional, once it is predicted to gain under 4 meV more in the first or 8 meV in the second, and that gain is counted. One that runs out of steps may have up to 50 meV left. The size correction (after Kumagai and Oba) uses a static permittivity of 4.9 to 6.2 by axis.", "Only its likeliest places were calculated, so a lower one may have been missed. Only the nearest neighbours are listed, so longer bonds may be left out. HSE06 often makes so wide a gap too narrow, by a few tenths of an eV or, in the widest, by over 2 eV, so levels may lie further from one edge or both than is given, and one just inside the true gap may be missed. The edges' error also passes into the formation energies of charged states, and of those with a shallow or localised carrier.", "The remaining notes are on the crystal's structure and ground state.", "The gap in r²SCAN is typically 20 to 30% too narrow, by our tests."], "values": {"host_band_gap_eV": 6.39, "stable_charges": [1, -1], "transition_levels": [{"charges": "+1/-1", "above_valence_band_eV": 3.89, "below_conduction_band_eV": 2.49}], "formation_energy_with_fermi_level_at_valence_band_top_eV": {"+1": -2.24, "-1": 5.54}, "formation_energy_with_fermi_level_in_mid_gap_eV": 0.95, "growth_for_these_energies": {"favours_the_defect": "most", "chemical_potentials_from_elements_at_0_K_eV": {"H": -0.71}, "in_equilibrium_with": ["H₂ gas at 1000 K and 1 bar"]}}, "structure": {"cell": {"a": 5.022, "c": 24.519}, "sites": [["Ba", "3a", 0, 0, 0], ["Al", "6c", 0, 0, 0.4315], ["B", "6c", 0, 0, 0.2632], ["O", "3b", 0, 0, 0.5], ["O", "18f", 0.0269, 0.5748, 0.9328]], "relaxed_in": "r²SCAN", "starting_structure": "a calculated one from the Materials Project"}, "ground_state": {"method": "r²SCAN", "program": "our DFT code", "energy_above_hull_meV_per_atom": 18, "magnetic_order": "none"}, "notes_on_the_results": {"notes": ["Aligned by the mean electrostatic potential, HSE06's valence-band top lies 0.82 eV below r²SCAN's, and its conduction-band bottom 0.31 eV above r²SCAN's, whose gap is 5.26 eV with the supercell's settings. Unless it is said below, a deep level stays put while those edges move, so its depth changes by that edge's shift.", "The formation energies and levels are from single points in our DFT code with r²SCAN, at the same k-point, on the structures that VASP relaxed: the perfect cell's and the defect's at charges of +1, 0 and −1. The elements' energies are our DFT code's too, as the chemical potentials are. The structures, the spins and the orbitals that decide which states count are VASP's. So are r²SCAN's own gap and band edges above.", "The level (+1/−1) takes more than one electron at once (negative U), and there the charge 0 lies 1.38 eV higher.", "At a charge of +1, it has 1 O at 0.98 Å. At a charge of −1, it has 1 B at 1.23 Å.", "With the Fermi level at the valence-band top, the formation energy is 3.04 eV at a charge of 0. By these runs that charge is never stable.", "H₂ is taken as no richer than at 1000 K and 1 bar, and all else is at 0 K. Steam and hydrogen's other gaseous compounds are counted only as solids at 0 K, so in a crystal that hydrogen reduces easily the true formation energy is higher. With the Fermi level less than 2.24 eV above the valence-band top, or less than 0.84 eV below the conduction-band bottom, its energy is below zero, so it would form until it had pushed the Fermi level back."]}, "run_times": {"this_property": ["Our DFT code, r²SCAN single point, 5 runs: from 7 s (12 atoms, 64 k-points) to 37 s (48 atoms, 1 k-point) on 4 vCPUs, summing to 90 s.", "Our DFT code, HSE06 single point with band energies (12 atoms, 32 k-points, bands at 1 k-point): 22 s on 16 vCPUs (AMD EPYC).", "Our DFT code, r²SCAN single point with band energies (12 atoms, 108 k-points, bands at 4 k-points): 10 s on 4 vCPUs (AMD EPYC).", "Our DFT code, r²SCAN DFPT Γ-point phonons, permittivity and Born charges with their ground state (12 atoms, 64 k-points, further k-points of its own for the field's response): 19 s on 16 vCPUs (AMD EPYC).", "pydefect, finite-size charge corrections, 11 runs: 2 to 3 s each on 4 vCPUs, summing to 25 s.", "Its runs, timed or not, include those on the perfect crystal, and any on an element, but not those behind its hull of competing phases."]}}